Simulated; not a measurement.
{"formula": "CdCr2Se4", "space_group": "Fd-3m", "property": "the electronic and static permittivities, Born charges and optical vibrations at Γ", "method": {"name": "the dielectric response, starting from the crystal as relaxed in r²SCAN+D3", "program": "our DFT code", "run_in": "PBEsol+U", "as_run": ["Perturbation theory here doesn't take r²SCAN+D3 with spin, so the crystal was relaxed again in PBEsol+U, with a U of 2.8 eV on Cr. Its cell is then 0.5% larger, and its gap on the k-mesh is 0.28 eV."], "in_general": "Perturbation theory gives the electronic permittivity and Born charges, without dispersion corrections. Where it can't take the ground state's functional, the crystal is relaxed in another. Harmonic vibrations give the ions' part. Against measurements, r²SCAN's electronic permittivity was typically 5% off (HSE06's 2%), at worst 31% high or 66% low, and the top frequency 3%. Across 120 crystals, r²SCAN's static permittivity was typically 4% off below 20, and 21% above. Our DFT code gives the electrons' response and force constants. A repeat uses VASP. Our own scripts take slopes where VASP gives only forces or Berry phases, impose symmetry and sum rules, find the modes, and apply Gonze and Lee's formulas.", "caveats": ["In our tests on other crystals, without a U, PBEsol's electronic permittivity was typically 10% above measurement, and more at narrow gaps."]}, "notes": ["Our DFT code calculated the response to a field and the vibrations at Γ by perturbation theory in PBEsol+U, for the relaxed crystal, in its magnetic order."], "caution": "Some of these results are doubtful; see the notes after them.", "structure": {"origin_choice": 2, "cell": {"a": 10.743}, "sites": [["Cd", "8a", 0.125, 0.125, 0.125], ["Cr", "16d", 0.5, 0.5, 0.5], ["Se", "32e", 0.2644, 0.2644, 0.2644]], "relaxed_in": "r²SCAN+D3", "starting_structure": "a measured one from the Crystallography Open Database"}, "values": {"electronic_permittivity": 11.93, "static_permittivity": 13.8, "refractive_index": 3.454, "birefringence": 0, "lowest_optical_vibration_at_Γ_in_cm⁻¹": 77, "highest_vibration_at_Γ_without_the_longitudinal_shift_in_cm⁻¹": 294, "highest_vibration_at_Γ_with_the_longitudinal_shift_in_cm⁻¹": 294}, "notes_on_the_results": {"notes": ["Perturbation theory here doesn't take r²SCAN+D3 with spin, so the crystal was relaxed again in PBEsol+U, with a U of 2.8 eV on Cr. Its cell is then 0.5% larger, and its gap on the k-mesh is 0.28 eV. In our tests on other crystals, without a U, PBEsol's electronic permittivity was typically 10% above measurement, and more at narrow gaps.", "Electronic permittivity ε∞, with the ions held: 11.93. Well below the gap and above the vibrations, the mean gives a refractive index of 3.454.", "Born charges in e, as means over directions: Cd +2.18, Cr +1.53 (principal values +0.80, +0.80 and +2.99), Se −1.31.", "Static permittivity, with the ions free and the cell held: 13.8. Of the 1.91 that the ions add to the mean, 0.92 comes from the vibration at 272 cm⁻¹ (kinetic energy 75% Cr and 25% Se), 0.69 from that at 77 cm⁻¹ (47% Cd, 41% Se and 12% Cr) and 0.30 from that at 179 cm⁻¹ (52% Se, 31% Cd and 17% Cr). The polar vibrations' mean frequency, weighted by what each adds and taken over inverse squares, is 118 cm⁻¹.", "Optical vibrations at Γ, without the longitudinal shift, in cm⁻¹: 77* (×3), 81 (×3), 83 (×3), 136 (×2), 137 (×3), 147 (×2), 158 (×3), 179* (×3), 204, 207 (×3), 221, 241 (×2), 249 (×3), 272* (×3), 285* (×3), 294. Those marked * are infrared-active. The lowest one's kinetic energy is 47% Cd, 41% Se and 12% Cr, and the highest one's 91% Cr. With the field that a long polar wave brings, the polar vibrations reach 285 cm⁻¹ at most, so the highest frequency is still the 294 of one that isn't polar."], "on_the_method": {"caveats": ["D3's coefficients change steeply with this crystal's size, which may have given it a false cell, energy, modulus or magnetic order."]}}, "run_times": {"this_calculation": ["Our DFT code, PBEsol+U single point, 14 runs (14 atoms, spin-polarised): from 9 s (16 k-points, light settings) to 53 s (3×3×3 k-mesh) on 4 vCPUs (Intel Xeon), summing to 6.9 min.", "Our DFT code, PBEsol+U search for the lowest filling of the orbitals, 2 runs (14 atoms, 2×2×2 k-mesh, spin-polarised, light settings): 9 to 14 s each on 4 vCPUs (Intel Xeon).", "Our DFT code, PBEsol+U relaxation (14 atoms, 4×4×4 k-mesh, spin-polarised, 5 steps): 2.9 min on 4 vCPUs (Intel Xeon).", "Our DFT code, PBEsol+U single point with band energies, 2 runs (14 atoms, 5×5×5 k-mesh, spin-polarised): 47 s (bands at 19 k-points) and 64 s (bands at 33 k-points) on 4 vCPUs (Intel Xeon).", "Our DFT code, PBEsol+U DFPT Γ-point phonons, permittivity and Born charges with their ground state (14 atoms, 5×5×5 k-mesh, 10×10×10 k-mesh for the field's response in a reduced basis, spin-polarised): 7.5 min on 32 vCPUs (AMD EPYC).", "Together these used 4.8 vCPU-hours."]}}